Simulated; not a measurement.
{"formula": "Bi4GeTe6S", "space_group": "P-3m1", "property": "effective masses", "method": {"name": "r²SCAN+rVV10 without spin–orbit coupling or phonons, as the bare bands' conductivity masses, averaged over each edge's carriers at 300 K", "program": "The DFT code and BoltzTraP2 26.3.1", "known_error": "In our tests on two lead chalcogenides, of whose gaps spin–orbit coupling takes much, masses without it were about four times the measured ones or more."}, "notes": ["A carrier's mass is the harmonic mean over directions.", "The distance to the next band is the least at one k-point, among the states within 0.1 eV of the edge.", "The remaining notes are on the crystal's structure and ground state.", "Without spin–orbit coupling, the gap in r²SCAN+rVV10 of a compound of Pb, Bi or Po can be far wider than the real one, as it is in PbTe and Bi₂Te₃.", "With spin–orbit coupling a gap in r²SCAN+rVV10 is usually too narrow, so it needn't be nearer the real one than the gap without."], "caution": "Some of these results are doubtful; see the notes after them.", "structure": {"cell": {"a": 4.302, "c": 24.113}, "sites": [["Bi", "2d", "1/3", "2/3", 0.1562], ["Bi", "2d", "1/3", "2/3", 0.4291], ["Ge", "1a", 0, 0, 0], ["Te", "2c", 0, 0, 0.229], ["Te", "2d", "1/3", "2/3", 0.6437], ["Te", "2d", "1/3", "2/3", 0.9312], ["S", "1b", 0, 0, 0.5]], "relaxed_in": "r²SCAN+rVV10", "starting_structure": "a calculated one, made by putting other elements into a structure from the Materials Project or the Crystallography Open Database and relaxing it with the learned potential PET-OMat"}, "values": {"electron_mass_mₑ": 0.45, "electron_masses_by_direction_mₑ": {"in the ab plane": 0.31, "along c": 4.3}, "electron_density_of_states_mass_mₑ": 0.54, "effective_density_of_conduction_states_at_300_K_per_cm3": 9.9e+18, "conduction_bottom_at": "A", "distance_to_the_next_conduction_band_eV": 0.34, "hole_mass_mₑ": 0.32, "hole_masses_by_direction_mₑ": {"in the ab plane": 0.24, "along c": 0.91}, "hole_density_of_states_mass_mₑ": 0.31, "effective_density_of_valence_states_at_300_K_per_cm3": 4.4e+18, "valence_top_at": "A", "distance_to_the_next_valence_band_eV": 0.13}, "ground_state": {"method": "r²SCAN+rVV10", "program": "dft", "energy_above_hull_meV_per_atom": 18, "magnetic_order": "none"}, "notes_on_the_results": {"notes": ["Spin–orbit coupling, which is left out, takes much of HSE06's gap, so the real masses may be far from these, and even several times lighter.", "With spin–orbit coupling HSE06 leaves little or no gap, so the real crystal may be a semimetal without these band edges."]}, "run_times": {"this_property": ["r²SCAN+rVV10 single point with band energies, 6 runs (12 atoms, 98 k-points): from 10 s (bands at 55 k-points) to 24 s (bands at 320 k-points) on 16 vCPUs (AMD EPYC), summing to 99 s.", "BoltzTraP2, band interpolation and Boltzmann transport (12 atoms, 7 bands, 297 irreducible k-points): 17 s on 4 vCPUs (AMD EPYC).", "Together these used 28 vCPU-minutes."]}}